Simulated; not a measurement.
{"formula": "LiInO2", "space_group": "I4_1/amd", "property": "pair of antisites", "of": {"defect": "In and Li on each other's sites", "charge": 0}, "method": {"name": "r²SCAN supercell, relaxed in a fixed cell", "program": "dft", "known_error": "It wasn't checked against measurement; in our tests larger cells changed it by up to 0.52 eV, and may change it by more where the two atoms aren't neighbours or leave their sites."}, "notes": ["Only the neutral defect was calculated, though in a crystal with a gap a charged one may cost less.", "The remaining notes are on the crystal's structure and ground state.", "The gap in r²SCAN is typically 20 to 30% too narrow, by our tests."], "caution": "Some of these results are doubtful; see the notes after them.", "structure": {"origin_choice": 2, "cell": {"a": 4.325, "c": 9.319}, "sites": [["Li", "4a", 0, 0.75, 0.125], ["In", "4b", 0, 0.25, 0.375], ["O", "8e", 0, 0.25, 0.141]], "relaxed_in": "r²SCAN", "starting_structure": "a calculated one from the Materials Project"}, "values": {"energy_to_exchange_two_nearby_atoms_eV": null}, "ground_state": {"method": "r²SCAN", "program": "dft", "energy_above_hull_meV_per_atom": 0, "magnetic_order": "none"}, "notes_on_the_results": {"notes": ["Its energy isn't settled. One Li lies 6.4 Å away, about as far as the supercell reaches, yet its bond to one O, which is 4.8 Å from the defect, goes from 2.48 to 2.21 Å. So the distortion may be that of the defect and its copies together, and a lone one's may differ. In a supercell of 96 atoms that repeats every 10.3 Å, the calculation gave 0.84 eV for the exchange of In–Li (3.18 Å). A lone swap's energy in this crystal may be very different, so nothing here counts as a value. A learned potential (PET-OMat) gave DFT its first guess."]}, "run_times": {"this_property": ["The learned potential PET-OMat, relaxations of a supercell with an antisite pair (96 atoms, 2 defect positions): 59 s on 16 vCPUs (AMD EPYC).", "r²SCAN relaxation in a fixed cell, 3 runs (96 atoms, 8 k-points, 5 steps): 31 to 48 s each on 16 vCPUs (AMD EPYC), summing to 1.9 min.", "r²SCAN single point, 6 runs (96 atoms): from 34 s (18 k-points) to 44 s (8 k-points, spin-polarised) on 16 vCPUs (AMD EPYC), summing to 3.9 min.", "r²SCAN single point, 2 runs (8 atoms): 6 s (96 k-points) and 12 s (216 k-points) on 4 vCPUs (AMD EPYC).", "Together these used 1.8 vCPU-hours.", "Its runs, timed or not, include those on the perfect crystal."]}}